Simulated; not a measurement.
{"case": "Te in place of Si at the interface of MoSi₂(110) on Si(111)", "method": "The results below are calculated by density functional theory, and not measured. Each follows the name of its functional. The learned potential PET-MAD relaxed 221 starting structures. From its lowest, undistorted sites, forms found in other regions and displacements of the best, r²SCAN in our DFT code (PAW, 500 eV, Gaussian smearing of 0.1 eV) relaxed 33 to 0.02 eV/Å on a shifted 3×3 k-mesh, and gave the listed sites' values on 6×6. The slab has a dipole correction. Its two ends are held, at the distance that PET-MAD's relaxation or else the clean cell gave, unless r²SCAN's stress across it was over 0.3 GPa and so reset that. HSE06, also in our DFT code, ran on the whole cell at r²SCAN's structures. Its value is its difference from r²SCAN on 4×4, added to r²SCAN's. Taking that on 3×3 instead moves the energies and shifts that are given by up to 0.02 eV. For 5 of HSE06's sites our DFT code warned that a state with a gap or unpaired electrons might lie lower, which wasn't pursued. Band edges are the bulk crystal's in the same functional, placed in the cell by the potential at its atoms. For the lower density, only each region's lowest site, and any undistorted rival of a distorted one, were relaxed again by r²SCAN in a wider cell, with spin where they had it and values on 3×3. The meshes leave a change of under about 0.03 eV between the densities unresolved. A site has spin only where a moment is given. Nothing has spin–orbit coupling.", "check_against_measurements": "This method failed its check against measurements: r²SCAN missed 14 segregation and partition energies at silicides and germanides by 0.46 eV (root mean square), against 0.28 eV for guessing zero, though nearly all of those rest on one study each and about half weren't at equilibrium. Its shifts at the lowest site missed 22 measured changes in the effective barrier, mostly at unknown densities of dopant, by 0.26 eV, against 0.29 eV for guessing no change, and had the right sign for only 11 of the 15 that were 0.1 eV or more. No measurement tested the segregation energy from the semiconductor's interior, which site is lowest, the barriers themselves, or any value in HSE06 or at the lower density.", "numerical_checks": "In 24 cases at contacts, r²SCAN single points in VASP came within 0.08 eV of our DFT code's for one segregation energy each and any shift, and a finer k-mesh moved those by up to 0.04 eV. A longer search found no lower site for that energy but for a form of Se in Si that only a dense sheet can take. A slab thinner by a fifth moved four dopants' energies at one contact by up to 0.07 eV from the semiconductor's interior and 0.13 eV from the metal's.", "limits": "This is one ordered interface at 0 K, with one dopant atom in each cell. It has no steps, dislocations, vacancies, clusters or second phases, which can dominate a real sample, and nothing tests whether so much of the dopant would dissolve.", "interface": "Calculated figures here are r²SCAN's, unless another method is named. MoSi₂ (C11b, space group I4/mmm, with a = 3.20 and c = 7.82 Å before straining) is laid with its (110) face on Si(111), and its [0 0 1] direction along the semiconductor's [1 −1 0]. The semiconductor has r²SCAN's own lattice, and the contact is strained to fit it, by −1.5% along that direction and −1.8% across it. That leaves it under a mean compression of 7.0 GPa, which a relaxed film lacks. That stress raises a dopant's energy inside the contact by about 0.22 eV for each 5 Å³ that it adds, and does the opposite for one that shrinks the crystal. This orientation was picked because it fits a small cell, and needn't be the one in which a real film grows. The Si ends in a plane of 4 Si. The next plane has 4 Si, and the one over it 6 Si and 3 Mo. At the interface, 4 Si lie off the contact's own sites, and are counted with it. The bonds from the semiconductor to the contact, up to 1.2 times the sum of the covalent radii, are 4 Si–Si of 2.34 to 2.37 Å. The slab has 29 Å of the semiconductor under 16 Å of the contact. The contact's far face is held on the strained crystal's sites, and is bare. Hydrogen closes every bond of the semiconductor's far face. The learned potential PET-MAD searched over where each crystal ends and how the two lie, with single atoms of Mo and Si added or removed, and r²SCAN relaxed 8 of its lowest structures. The lowest of those was taken. Short anneals with that potential then found no lower arrangement of the same atoms, and in r²SCAN another is only 0.05 eV higher. The search may have missed a lower structure, and kept only abrupt ones, so any mixing or further reaction of the two crystals is left out. The structure wasn't compared with a measured one.", "definitions": "The segregation energy is that of the cell with Te on the lowest site found at the interface, less that with it on the lowest found in one side's interior, both in place of Si. It is negative where the dopant prefers the interface, which reaches from about 4.5 Å under the boundary to 4.2 Å over it. The boundary is the height at which Si, below, meets MoSi₂. The energies in sites count from that lowest site at the interface. Every cell is neutral and has one dopant, so in an interior too the dopants form a sheet. Its carriers can pass to the other side, 1 to 2 nm away, so that reference isn't a bulk crystal's at a set Fermi level. The shift is the doped cell's barrier for electrons less the clean cell's, from the electrostatic potential at the deep atoms of each side, so that it includes any band bending in the first 1 to 2 nm. The barrier for holes changes by as much the other way. A barrier lies between the Fermi level and a band edge of bulk Si, and is negative where the Fermi level is in that band. Te was also tried in place of Mo or as an interstitial, with DFT only where the potential put that near the lowest. Sites that replace different atoms are compared at the chemical potentials that the crystals Si and MoSi₂ set.", "warnings": ["Some of these results are doubtful; see the notes after them."], "dopant_density_in_1e14_per_cm2": 1.95, "segregation_energy_eV": {"from the interior of Si": {"r2SCAN": -1.73, "HSE06": -1.7}, "from the interior of MoSi₂": {"r2SCAN": -3.52, "HSE06": -3.45}}, "electron_barrier_shift_eV": {"r2SCAN": -0.11, "HSE06": -0.12}, "lowest_site_at_the_interface": {"relaxed_in": "r2SCAN", "place": "the first atomic layer of MoSi₂", "sort": "in place of Si", "height_over_the_boundary_A": 0.7, "neighbours": "1 Si at 2.47 Å and 1 Mo at 2.67 Å", "replaces_atom": 78, "moved_off_that_site_A": 0.6}, "partition_energy_eV": {"inside MoSi₂ less inside Si": {"r2SCAN": null, "HSE06": null}}, "barriers_eV": {"r2SCAN": {"clean": {"for electrons": 0.31, "for holes": 0.47}, "doped": {"for electrons": 0.2, "for holes": 0.58}}, "HSE06": {"clean": {"for electrons": 0.44, "for holes": 0.71}, "doped": {"for electrons": 0.32, "for holes": 0.83}}}, "at_a_lower_density_in_r2SCAN": {"dopant_density_in_1e14_per_cm2": 0.49, "segregation_energy_eV": {"from the interior of Si": -1.82, "from the interior of MoSi₂": -3.06}, "electron_barrier_shift_eV": -0.09, "neighbours_at_the_interface": "1 Si at 2.47 Å and 1 Mo at 2.66 Å"}, "sites": [{"relaxed_in": "r2SCAN", "place": "the interior of Si", "sort": "in place of Si", "height_over_the_boundary_A": -14.5, "neighbours": "2 Si at 2.53 to 2.56 Å", "replaces_atom": 36, "an_atom_beside_it_bonds_to_one_beside_its_copy_in_the_next_cell": true, "largest_move_of_another_atom_A": 0.8, "counts_as_the_interface": false, "energy_eV": {"r2SCAN": 1.73, "HSE06": 1.7}, "raises_the_upper_ends_levels_against_the_lowers_by_eV": {"r2SCAN": 0.29}}, {"relaxed_in": "r2SCAN", "place": "the sixth atomic layer of Si", "sort": "in place of Si", "height_over_the_boundary_A": -8.2, "neighbours": "2 Si at 2.53 to 2.56 Å", "replaces_atom": 49, "an_atom_beside_it_bonds_to_one_beside_its_copy_in_the_next_cell": true, "largest_move_of_another_atom_A": 0.8, "counts_as_the_interface": false, "energy_eV": {"r2SCAN": 1.69}, "raises_the_upper_ends_levels_against_the_lowers_by_eV": {"r2SCAN": 0.28}}, {"relaxed_in": "r2SCAN", "place": "the third atomic layer of Si", "sort": "in place of Si", "height_over_the_boundary_A": -4.3, "neighbours": "4 Si at 2.62 to 2.72 Å", "replaces_atom": 80, "counts_as_the_interface": true, "energy_eV": {"r2SCAN": 1.74, "HSE06": 1.79}, "electron_barrier_shift_eV": {"r2SCAN": -0.3, "HSE06": -0.4}}, {"relaxed_in": "r2SCAN", "place": "the first atomic layer of Si", "sort": "in place of Si", "height_over_the_boundary_A": -1.0, "neighbours": "4 Si at 2.62 to 2.87 Å", "replaces_atom": 77, "counts_as_the_interface": true, "energy_eV": {"r2SCAN": 0.87}, "electron_barrier_shift_eV": {"r2SCAN": -0.28}}, {"relaxed_in": "r2SCAN", "place": "the interface", "sort": "in place of Si", "height_over_the_boundary_A": 0.7, "neighbours": "1 Si at 2.47 Å and 1 Mo at 2.67 Å", "replaces_atom": 78, "moved_off_that_site_A": 1.9, "counts_as_the_interface": true, "energy_eV": {"r2SCAN": 0.05, "HSE06": 0.06}, "electron_barrier_shift_eV": {"r2SCAN": -0.07, "HSE06": -0.08}}, {"relaxed_in": "r2SCAN", "place": "the first atomic layer of MoSi₂", "sort": "in place of Si", "height_over_the_boundary_A": 0.7, "neighbours": "1 Si at 2.47 Å and 1 Mo at 2.67 Å", "replaces_atom": 78, "moved_off_that_site_A": 0.6, "counts_as_the_interface": true, "energy_eV": {"r2SCAN": 0.0, "HSE06": 0.0}, "electron_barrier_shift_eV": {"r2SCAN": -0.11, "HSE06": -0.12}}, {"relaxed_in": "r2SCAN", "place": "the first atomic layer of MoSi₂", "sort": "in place of Si", "height_over_the_boundary_A": 0.8, "neighbours": "3 Si at 2.52 to 2.71 Å and 1 Mo at 2.88 Å", "replaces_atom": 83, "moved_off_that_site_A": 0.5, "largest_move_of_another_atom_A": 1.0, "counts_as_the_interface": true, "energy_eV": {"r2SCAN": 0.26}, "electron_barrier_shift_eV": {"r2SCAN": -0.14}}, {"relaxed_in": "r2SCAN", "place": "the first atomic layer of MoSi₂", "sort": "in place of Si", "height_over_the_boundary_A": 0.9, "neighbours": "3 Si at 2.58 to 2.67 Å and 2 Mo at 2.92 to 3.35 Å", "replaces_atom": 73, "counts_as_the_interface": true, "energy_eV": {"r2SCAN": 0.4}, "electron_barrier_shift_eV": {"r2SCAN": -0.06}}, {"relaxed_in": "r2SCAN", "place": "the interior of MoSi₂", "sort": "in place of Si", "height_over_the_boundary_A": 7.6, "neighbours": "5 Mo at 2.58 to 2.67 Å and 5 Si at 2.65 to 2.82 Å", "replaces_atom": 105, "counts_as_the_interface": false, "energy_eV": {"r2SCAN": 3.52, "HSE06": 3.45}, "raises_the_upper_ends_levels_against_the_lowers_by_eV": {"r2SCAN": 0.13}}, {"relaxed_in": "r2SCAN", "place": "the interior of MoSi₂", "sort": "in place of Si", "height_over_the_boundary_A": 9.9, "neighbours": "5 Mo at 2.58 to 2.66 Å and 5 Si at 2.66 to 2.77 Å", "replaces_atom": 129, "counts_as_the_interface": false, "energy_eV": {"r2SCAN": 3.56}}], "change_in_an_electrons_potential_energy": {"about": "In r²SCAN, with the dopant on that lowest site: the median over the other atoms in slices of 4 Å, against the deep atoms of Si.", "height_over_the_boundary_A": [-30, -27, -23, -18, -14, -10, -6, -2, 3, 6, 10, 13, 17], "eV": [0.0, 0.0, 0.0, 0.0, 0.0, 0.0, -0.02, -0.06, 0.08, 0.11, 0.11, 0.11, 0.1]}, "why_null": ["For r²SCAN's partition energy and HSE06's partition energy: a site's form may exist only in a dense sheet, and no wider cell bore it out."], "structures": {"about": "Cartesian positions in Å, both relaxed in r²SCAN. The doped one has the lowest site at the interface, and began from PET-MAD's relaxed structure. Atoms count from 1.", "cell": [[7.6993, 0.0, 0.0], [-3.8496, 6.6678, 0.0], [0.0, 0.0, 61.3805]], "boundary_z": 38.17, "held_atoms": [1, 2, 8, 9, 15, 16, 22, 23, 29, 30, 31, 32, 122, 123, 124, 125, 126, 127, 134, 135, 136, 137, 138, 139, 146, 147, 148, 149, 150, 151], "clean": ["Si -1.913 3.330 7.995", "Si 0.012 4.442 8.755", "Si 0.013 4.442 11.109", "Si 1.937 5.554 11.895", "Si 1.938 5.554 14.252", "Si -3.837 6.665 15.038", "Si -3.837 6.665 17.395", "Si -3.837 6.664 7.995", "Si 1.937 1.108 8.755", "Si 1.938 1.108 11.109", "Si 3.862 2.220 11.895", "Si 3.862 2.220 14.252", "Si -1.913 3.331 15.038", "Si -1.912 3.331 17.395", "Si 1.937 3.331 7.995", "Si 3.862 4.442 8.755", "Si 3.862 4.442 11.109", "Si -1.912 5.553 11.896", "Si -1.912 5.554 14.252", "Si 0.012 6.665 15.037", "Si 0.013 6.665 17.394", "Si 0.012 6.664 7.995", "Si 5.787 1.108 8.755", "Si 5.787 1.108 11.109", "Si 0.012 2.220 11.896", "Si 0.013 2.220 14.252", "Si 1.937 3.331 15.037", "Si 1.938 3.332 17.394", "H -1.912 3.331 6.500", "H -3.838 6.665 6.500", "H 1.937 3.331 6.500", "H 0.012 6.664 6.500", "Si 1.937 1.109 18.180", "Si 1.937 1.109 20.537", "Si 3.861 2.221 21.324", "Si 3.861 2.221 23.682", "Si -1.913 3.333 24.465", "Si -1.913 3.332 26.822", "Si 0.010 4.443 27.612", "Si 0.007 4.442 29.970", "Si 1.933 5.554 30.750", "Si 0.013 4.443 18.180", "Si 0.013 4.444 20.537", "Si 1.937 5.555 21.326", "Si 1.937 5.555 23.684", "Si -3.836 6.668 24.465", "Si -3.834 6.669 26.821", "Si 1.937 1.111 27.620", "Si 1.939 1.112 29.983", "Si 3.874 2.230 30.744", "Si 5.786 1.109 18.181", "Si 5.787 1.109 20.539", "Si 0.012 2.221 21.322", "Si 0.012 2.222 23.679", "Si 1.936 3.332 24.469", "Si 1.935 3.332 26.827", "Si 3.861 4.447 27.604", "Si 3.860 4.449 29.958", "Si -1.918 5.552 30.759", "Si 3.862 4.443 18.181", "Si 3.862 4.443 20.538", "Si -1.912 5.555 21.322", "Si -1.912 5.555 23.679", "Si 0.010 6.666 24.469", "Si 0.010 6.666 26.826", "Si 5.788 1.109 27.604", "Si 5.788 1.107 29.958", "Si 0.004 2.220 30.759", "Si 1.926 5.549 33.108", "Si 3.847 6.659 33.900", "Si 3.828 6.648 36.260", "Si 1.901 1.090 37.035", "Si 1.814 1.041 39.370", "Si 3.888 2.237 33.097", "Si -1.900 3.342 33.954", "Si -1.870 3.360 36.341", "Si 0.089 4.489 37.022", "Si 0.839 4.923 39.224", "Si -1.922 5.551 33.118", "Si 3.850 0.017 33.863", "Si 3.852 0.022 36.209", "Si 5.766 1.119 37.038", "Si 5.551 0.653 39.332", "Si 0.002 2.217 33.118", "Si 1.945 3.314 33.862", "Si 1.949 3.313 36.208", "Si 3.854 4.425 37.037", "Si 3.348 4.470 39.333", "Mo 3.651 2.101 41.125", "Si 0.976 6.480 41.372", "Si 2.255 4.263 41.372", "Mo 5.531 3.187 43.516", "Si 6.825 0.958 43.441", "Si 4.248 5.422 43.442", "Mo -0.229 4.306 45.781", "Si 1.061 2.067 45.776", "Si -1.523 6.543 45.776", "Mo -0.219 4.312 41.411", "Si 0.972 2.150 41.175", "Si -1.497 6.425 41.176", "Mo 1.708 5.424 43.544", "Si 3.007 3.172 43.493", "Si 4.256 1.008 43.493", "Mo 3.632 6.535 45.767", "Si 4.909 4.299 45.766", "Si 6.182 2.091 45.766", "Mo 3.594 6.514 41.117", "Si 4.988 4.286 41.163", "Si 6.212 2.166 41.162", "Mo 1.692 0.970 43.429", "Si -0.880 5.413 43.540", "Si 0.402 3.188 43.540", "Mo 3.610 2.077 45.772", "Si 1.062 6.522 45.786", "Si 2.334 4.316 45.786", "Mo 1.698 5.418 48.053", "Si 2.986 3.185 48.056", "Si 4.257 0.983 48.056", "Mo 3.622 6.529 50.330", "Si 4.912 4.296 50.329", "Si 6.182 2.094 50.328", "Mo 1.698 0.973 52.604", "Si -0.863 5.409 52.604", "Si 0.409 3.205 52.604", "Mo 3.623 2.084 54.880", "Si 1.062 6.520 54.880", "Si 2.334 4.316 54.880", "Mo 1.697 0.973 48.056", "Si -0.865 5.408 48.056", "Si 0.407 3.204 48.056", "Mo 3.623 2.084 50.331", "Si 1.063 6.519 50.331", "Si 2.333 4.317 50.331", "Mo 5.548 3.196 52.604", "Si 6.837 0.963 52.604", "Si 4.259 5.428 52.604", "Mo -0.227 4.307 54.880", "Si 1.062 2.075 54.880", "Si -1.516 6.539 54.880", "Mo 5.544 3.194 48.049", "Si 6.837 0.962 48.048", "Si 4.257 5.429 48.048", "Mo -0.227 4.307 50.329", "Si 1.062 2.073 50.331", "Si -1.517 6.540 50.331", "Mo 1.698 5.418 52.604", "Si 2.987 3.186 52.604", "Si 4.259 0.983 52.604", "Mo 3.623 6.529 54.880", "Si 4.912 4.297 54.880", "Si 6.184 2.094 54.880"], "doped": ["Si -1.913 3.330 7.839", "Si 0.012 4.442 8.599", "Si -0.013 4.433 10.954", "Si 1.909 5.543 11.742", "Si 1.888 5.536 14.099", "Si -3.890 6.647 14.887", "Si -3.911 6.639 17.245", "Si -3.837 6.664 7.839", "Si 1.937 1.108 8.599", "Si 1.912 1.099 10.954", "Si 3.833 2.209 11.741", "Si 3.813 2.202 14.098", "Si -1.965 3.313 14.885", "Si -1.986 3.305 17.243", "Si 1.937 3.331 7.839", "Si 3.862 4.442 8.599", "Si 3.837 4.433 10.954", "Si -1.941 5.543 11.742", "Si -1.962 5.536 14.099", "Si -0.040 6.647 14.885", "Si -0.061 6.640 17.243", "Si 0.012 6.664 7.839", "Si 5.787 1.108 8.599", "Si 5.762 1.099 10.954", "Si -0.016 2.209 11.742", "Si -0.037 2.202 14.099", "Si 1.885 3.313 14.885", "Si 1.864 3.305 17.243", "H -1.912 3.331 6.344", "H -3.838 6.665 6.344", "H 1.937 3.331 6.344", "H 0.012 6.664 6.344", "Si 1.861 1.082 18.031", "Si 1.840 1.075 20.389", "Si 3.761 2.185 21.180", "Si 3.740 2.177 23.540", "Si -2.036 3.289 24.323", "Si -2.056 3.281 26.683", "Si -0.138 4.390 27.485", "Si -0.159 4.382 29.851", "Si 1.770 5.495 30.626", "Si -0.064 4.416 18.028", "Si -0.085 4.409 20.384", "Si 1.835 5.518 21.174", "Si 1.813 5.511 23.532", "Si -3.962 6.623 24.307", "Si -3.983 6.615 26.660", "Si 1.781 1.054 27.462", "Si 1.757 1.045 29.819", "Si 3.691 2.164 30.549", "Si 5.710 1.082 18.031", "Si 5.688 1.075 20.390", "Si -0.088 2.187 21.173", "Si -0.109 2.180 23.530", "Si 1.810 3.289 24.324", "Si 1.788 3.282 26.684", "Si 3.713 4.399 27.454", "Si 3.691 4.395 29.808", "Si -2.095 5.495 30.628", "Si 3.785 4.416 18.032", "Si 3.764 4.408 20.390", "Si -2.012 5.518 21.174", "Si -2.032 5.510 23.531", "Si -0.113 6.620 24.326", "Si -0.134 6.612 26.686", "Si 5.644 1.053 27.458", "Si 5.626 1.043 29.814", "Si -0.164 2.153 30.633", "Si 1.750 5.485 32.992", "Si 3.660 6.592 33.830", "Si 3.626 6.581 36.217", "Si 1.714 1.017 36.991", "Si 1.797 0.973 39.361", "Si 3.674 2.163 32.882", "Si -2.136 3.251 33.745", "Si -2.246 3.201 36.106", "Si -0.279 4.330 36.564", "Te 0.342 4.904 38.884", "Si -2.117 5.492 32.994", "Si 3.666 -0.029 33.707", "Si 3.625 -0.040 36.053", "Si 5.537 1.019 36.993", "Si 5.476 0.941 39.391", "Si -0.184 2.140 33.001", "Si 1.770 3.240 33.732", "Si 1.734 3.215 36.090", "Si 3.599 4.356 37.011", "Si 3.588 4.318 39.400", "Mo 3.651 2.091 41.123", "Si 1.044 6.505 41.356", "Si 2.285 4.295 41.300", "Mo 5.563 3.202 43.512", "Si 6.854 0.969 43.440", "Si 4.276 5.437 43.431", "Mo -0.207 4.316 45.786", "Si 1.085 2.076 45.784", "Si -1.503 6.554 45.784", "Mo -0.189 4.325 41.438", "Si 1.040 2.153 41.211", "Si -1.452 6.474 41.254", "Mo 1.740 5.435 43.540", "Si 3.026 3.193 43.466", "Si 4.284 1.015 43.483", "Mo 3.652 6.544 45.774", "Si 4.928 4.308 45.765", "Si 6.202 2.100 45.767", "Mo 3.634 6.535 41.107", "Si 5.051 4.327 41.182", "Si 6.280 2.189 41.182", "Mo 1.719 0.985 43.454", "Si -0.849 5.427 43.562", "Si 0.440 3.200 43.555", "Mo 3.635 2.089 45.776", "Si 1.085 6.533 45.779", "Si 2.360 4.324 45.779", "Mo 1.712 5.424 48.056", "Si 3.002 3.192 48.053", "Si 4.272 0.989 48.052", "Mo 3.630 6.532 50.332", "Si 4.919 4.300 50.327", "Si 6.190 2.097 50.327", "Mo 1.698 0.973 52.604", "Si -0.863 5.409 52.604", "Si 0.409 3.205 52.604", "Mo 3.623 2.084 54.881", "Si 1.062 6.520 54.881", "Si 2.334 4.316 54.881", "Mo 1.713 0.980 48.062", "Si -0.850 5.416 48.058", "Si 0.423 3.210 48.058", "Mo 3.630 2.088 50.333", "Si 1.070 6.523 50.328", "Si 2.341 4.320 50.329", "Mo 5.548 3.196 52.604", "Si 6.837 0.963 52.604", "Si 4.259 5.428 52.604", "Mo -0.227 4.307 54.881", "Si 1.062 2.075 54.881", "Si -1.516 6.539 54.881", "Mo 5.561 3.201 48.053", "Si 6.851 0.969 48.046", "Si 4.272 5.435 48.047", "Mo -0.220 4.310 50.332", "Si 1.069 2.077 50.330", "Si -1.509 6.542 50.330", "Mo 1.698 5.418 52.604", "Si 2.987 3.186 52.604", "Si 4.259 0.983 52.604", "Mo 3.623 6.529 54.881", "Si 4.912 4.297 54.881", "Si 6.184 2.094 54.881"]}, "notes_on_the_results": {"warnings": ["On some of the other sites r²SCAN's Fermi level reaches a band edge, which limits their shifts.", "In r²SCAN the fit leaves MoSi₂ under a mean pressure of 7.0 GPa, which can move a misfitting dopant's energy there by tenths of an eV from a relaxed film's.", "On one or more of the main sites, an atom beside Te bonds to one beside its copy in the next cell. A lone dopant may not be able to take that form, so any values at the lower density are the better guide.", "In r²SCAN the segregation energy from MoSi₂ changes by +0.46 eV at the lower density, so the main value isn't a lone dopant's."]}, "run_times": ["r²SCAN relaxation in our DFT code, 51 runs (151 to 152 atoms): 126 to 492 s each on 16 vCPUs (AMD EPYC).", "search of the dopant's sites with the learned potential PET-MAD (151 atoms): 604 s on 16 vCPUs (AMD EPYC).", "r²SCAN single point in our DFT code, 27 runs (2 to 151 atoms): 3 to 871 s each on 16 vCPUs (AMD EPYC, Intel Xeon).", "HSE06 single point in our DFT code, 12 runs (151 atoms): 222 to 497 s each on 32 vCPUs (AMD EPYC).", "r²SCAN relaxation in our DFT code, 5 runs (604 atoms): 808 to 1,577 s each on 60 vCPUs (AMD EPYC, Intel Xeon).", "r²SCAN single point in our DFT code, 5 runs (604 atoms): 252 to 1,004 s each on 60 vCPUs (AMD EPYC, Intel Xeon).", "r²SCAN band edges of a bulk crystal in our DFT code, 2 runs (2 atoms): 5 s each on 16 vCPUs (AMD EPYC).", "HSE06 band edges of a bulk crystal in our DFT code (2 atoms): 7 s on 16 vCPUs (AMD EPYC)."]}